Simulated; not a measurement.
{"film": "amorphous In–Ga oxide (In:Ga = 1:5)", "defect": "two H in an oxygen vacancy", "method": "Plane-wave PAW DFT in VASP 6.6.1, with the potentials In_d, Ga_d_GW, Zn, O and H, at 450 eV, in a periodic amorphous cell of about 72 metal atoms, made self-consistent at the one k-point (¼, ¼, ¼). Each run begins with a rough one in PBEsol, which in a charged cell gives a BRMIX warning, as it starts from neutral atoms. Every run is a single point at a structure that r²SCAN relaxed in our DFT code, in a cell that a learned potential had quenched. A defect's structure is a minimum from a search about one site. It needn't be the lowest there, nor its charge the stable one. The cell has one defect for about 100 O, and a uniform background cancels any charge. Its O are matched to the perfect film's by the least movement, which also names any vacant site, and a distance from the defect is from the nearest of that site and its H. r²SCAN and LAK are meta-GGAs, and HSE06 is a screened hybrid. A shift is a core electron's binding energy, as XPS sees it, less its element's mean in the perfect cell. An initial-state shift has no hole, and is that of the depth of r²SCAN's 1s level, for the metals too. A shift with the hole comes from the cost in total energy of taking an electron from one atom's O 1s, In 3d, Ga 2p or Zn 2p shell and out of the cell, while the valence electrons relax, without spin, and the atoms and the other core electrons are held. That cost less the 1s level's depth is set against its mean over eight O, or two atoms of that metal, drawn at random from the perfect cell, and the difference is added to the initial-state shift. A defect's cell is aligned with the perfect one on the levels of the half of the atoms that lie furthest from the defect. The atoms described are any hydroxyl's O, the nearest metal to any H on metal and, where electrons are trapped, the nearby metal or pair of metals whose spheres gain most s electrons in r²SCAN. Beside an H, those must also match the metals that hold the electrons in our DFT code. If that leaves no O or no metal, the most changed one is added, which is that within 4 Å whose 1s level the defect moves most, up or down. In, Ga and Zn count as bonded to O within 2.65, 2.35 and 2.5 Å, and to H within 2.45, 2.2 and 2.25, and H to O within 1.3.", "film's_making": "The film is modelled by 8 cubic, periodic and stoichiometric cells of 180 atoms, with no surface and no hydrogen of their own. A learned potential cooled each from a melt, at 10 K/ps from 1,900 to 700 K, at no pressure. r²SCAN relaxed the cells to zero pressure, though a cube keeps a shear stress of about 1 GPa, and aged them: it put a vacancy (neutral, and +2) or a proton at each O, or a hydride beside each metal atom, relaxed, undid that and relaxed again, and kept any form that was over 0.04 eV lower with no O–O or metal–metal bond. A wider search can still find lower ones. A sputtered or ALD film isn't made so, and its structure may differ.", "known_errors": "An initial-state shift can have the wrong sign beside a defect: in our first 450 or so defects, r²SCAN's hole added 0.4 to 1.0 eV at a hydroxyl, and took 0.3 to 1.0 eV from a metal with trapped electrons, 0.2 ± 0.1 from a hydride's metal and 0.1 ± 0.2 from an O beside a vacancy. Beside a charged defect that was alone, with no free carriers, the shifts would be roughly 0.2 eV higher for each positive charge and lower for each negative one, which can be 100% of them, and that isn't added. The few drawn atoms leave the zero of the shifts with a hole unsure by about 0.04 eV, or 8% of a shift of 0.5 eV. In five defects' cells, a cutoff of 600 eV or four k-points moved r²SCAN's shifts by at most 0.01 eV, or 2% of their mean size. Between gases, such shifts were within about 5% of those of PySCF with all electrons, though each metal had only two or three gases. No larger cell was tried, and no second code has repeated a film.", "lab_check": "Against hydroxyls' measured O 1s shifts in eight crystalline hydroxides and oxyhydroxides, r²SCAN's were 14% (0.16 eV) off on average, mostly too small, which passes our bar of 25%. LAK's and HSE06's were 12% off. In amorphous InGaZnO₄, ZnGa₂O₄ and ZnAl₂O₄, seven separations of O 1s from a metal's line, less the same in that metal's own oxide, were 92% (0.23 eV) off in r²SCAN, which misses that bar, though the sources themselves scatter by 0.1 to 0.3 eV. The shifts of metal–metal bonds in GaSe and InSe had the right sign and were 33% too small, but are too few for a test. No shift at a vacancy or a hydride was checked.", "series": "XPS shifts: pairs of H in oxygen vacancies in amorphous In–Ga oxide (In:Ga = 1:5)", "cell": {"name": "cell 8, site 99", "atoms_with_no_defect": "In12 Ga60 O108", "side_Å": 12.98, "film's_density_g/cm³": 5.5}, "charge": "0", "hydrogen_is": "two H on metals", "metals_about_the_vacant_site_in_the_perfect_film": "InGa2", "atoms_within_4_Å_of_the_defect_or_described_below,_by_their_numbers_in_this_cell,_xyz_in_Å": "the vacant site: 0.06 -0.11 -0.26; H 179: 0.00 0.00 0.00; H 180: 2.74 -0.91 0.51; Ga 58: 2.24 -2.34 0.27; Ga 41: -0.72 -0.56 1.48; In 5: -1.01 1.59 -0.63; O 132: 0.42 1.10 -2.19; In 10: 4.23 -0.18 2.14; Ga 26: 0.96 -0.74 -2.35; O 136: 5.08 -0.31 0.22; O 74: -2.04 -1.40 0.16; O 89: -1.44 1.17 1.75; O 120: 0.87 -0.50 2.47; O 178: 1.36 -2.28 -1.35; O 140: 3.60 -1.95 2.94; O 98: 3.75 1.66 1.15; O 176: 1.06 -2.99 1.58; O 158: 3.40 -3.80 0.21; Ga 68: 4.44 1.34 -0.52; O 108: -0.68 -1.42 -2.86; Ga 66: -1.76 -2.15 -1.52; O 100: 0.02 3.12 0.58; O 165: -2.81 0.75 -1.50; Ga 38: 1.59 -2.11 3.32; O 151: 2.67 -0.11 -2.75; Ga 50: 6.03 -1.89 -0.38; O 111: -1.83 -1.53 2.64; O 166: 5.03 -1.97 -2.06; Ga 53: 2.12 1.67 -2.63; O 87: 5.89 -2.63 1.39; Ga 12: -3.65 -0.52 -0.38; In 11: 4.31 -3.92 2.08; O 94: 3.31 1.27 3.62; O 72: 3.03 2.49 -1.28; Ga 13: -0.67 3.03 2.32; O 102: -1.03 -3.80 -1.29", "atoms": [{"line": "O 1s of atom 136", "is": "the most changed O within 4 Å", "neighbours_(and_how_many_O_each_metal_has)": "Ga at 1.92 Å (5 O), Ga at 1.94 Å (5 O), In at 2.11 Å (5 O), Ga at 2.18 Å (5 O)", "from_the_defect_Å": 2.43, "in_the_perfect_film": "Ga at 1.84 Å (4 O), Ga at 1.92 Å (5 O), In at 2.12 Å (5 O)", "moved_from_there_Å": 1.74, "initial-state_shift_in_r²SCAN_eV": -0.28, "of_which_the_change_from_the_perfect_film_eV": -0.59, "shift_with_the_hole_eV": {"r²SCAN": -0.38, "LAK": -0.42, "HSE06": -0.37}}, {"line": "Ga 2p of atom 41", "is": "the nearest metal to an H on metal", "neighbours": "O at 1.87, 1.88, 1.89 and 2.05 Å; H at 1.74 Å; nearest metal In at 3.02 Å", "from_the_defect_Å": 1.74, "in_the_perfect_film": "O at 1.86, 1.87, 1.87 and 1.88 Å; nearest metal In at 3.19 Å", "moved_from_there_Å": 0.22, "initial-state_shift_in_r²SCAN_eV": 0.01, "of_which_the_change_from_the_perfect_film_eV": 0.24, "shift_with_the_hole_eV": {"r²SCAN": -0.18, "LAK": -0.19, "HSE06": -0.17}}, {"line": "Ga 2p of atom 58", "is": "the nearest metal to an H on metal", "neighbours": "O at 1.84, 1.87 and 1.87 Å; H at 1.54 Å; nearest metal Ga at 3.13 Å", "from_the_defect_Å": 1.54, "in_the_perfect_film": "O at 1.81, 1.84, 1.86 and 1.89 Å; nearest metal In at 3.15 Å", "moved_from_there_Å": 0.2, "initial-state_shift_in_r²SCAN_eV": 0.23, "of_which_the_change_from_the_perfect_film_eV": 0.01, "shift_with_the_hole_eV": {"r²SCAN": 0.12, "LAK": 0.1, "HSE06": 0.1}}], "other_atoms_within_4_Å": {"columns": "the atom (and its neighbours), its distance from the defect in Å, its initial-state shift in r²SCAN, and the change in that from the perfect film, in eV", "rows": ["In 5 (5 O and 1 H, was 5 O) 1.99 0.65 0.40", "O 132 (InGa2) 2.31 0.46 0.47", "In 10 (5 O and 1 H, was 5 O) 2.33 0.17 -0.02", "Ga 26 (4 O, was 5 O) 2.36 0.80 0.69", "O 74 (Ga3) 2.48 0.23 0.26", "O 89 (InGa3, was Ga3) 2.55 0.12 0.28", "O 120 (InGa2) 2.66 -0.49 0.07", "O 178 (Ga3) 2.69 0.65 0.40", "O 140 (In3Ga) 2.79 0.16 0.05", "O 98 (InGa2) 2.84 -0.07 -0.03", "O 176 (Ga3) 2.88 0.27 -0.04", "O 158 (InGa2) 2.98 0.34 0.00", "Ga 68 (5 O) 3.00 0.30 0.09", "O 108 (Ga3) 3.00 0.37 0.30", "Ga 66 (4 O) 3.01 0.05 0.09", "O 100 (InGa2) 3.17 0.08 0.26", "O 165 (InGa2) 3.24 0.21 0.01", "Ga 38 (6 O) 3.27 -0.19 0.08", "O 151 (Ga3, was Ga4) 3.36 0.38 -0.05", "Ga 50 (5 O, was 4 O) 3.55 -0.34 -0.59", "O 111 (Ga3) 3.56 -0.04 0.09", "O 166 (Ga3) 3.60 -0.10 -0.37", "Ga 53 (4 O) 3.61 0.17 -0.04", "O 87 (InGa2) 3.70 -0.86 -0.45", "Ga 12 (5 O) 3.71 0.09 -0.15", "In 11 (6 O) 3.74 -0.26 -0.16", "O 94 (In2Ga2) 3.85 0.62 -0.02", "O 72 (InGa2) 3.86 0.50 0.13", "Ga 13 (5 O) 3.87 -0.09 0.24", "O 102 (Ga3) 3.99 0.37 0.13"]}, "initial-state_shifts_in_r²SCAN_of_the_cell's_107_O": {"mean_change_from_the_perfect_film_of_the_20_within_4_Å_eV": 0.05, "greatest_eV": {"here": 0.94, "at_the_same_sites_in_the_perfect_film": 0.89}, "number_over_+0.8_eV": {"here": 2, "at_the_same_sites_in_the_perfect_film": 1}}, "mean_seconds_for_one_hole_on_16_vCPUs,_with_the_last_two_starting_from_r²SCAN's_orbitals": {"the start in PBEsol": 247, "r²SCAN": 357, "LAK": 380, "HSE06": 2419}, "run_times": ["r²SCAN ground state, with core levels and field gradients, in VASP, 2 runs (180 to 181 atoms): 720 to 735 s each on 16 vCPUs (AMD EPYC, Intel Xeon).", "single points with a core hole in r²SCAN, then LAK, then HSE06, in VASP, 3 runs (181 atoms): 2,956 to 4,141 s each on 16 vCPUs (AMD EPYC).", "LAK ground state, with core levels and field gradients, in VASP (181 atoms): 777 s on 16 vCPUs (AMD EPYC).", "HSE06 ground state, with core levels and field gradients, in VASP (181 atoms): 3,845 s on 16 vCPUs (AMD EPYC)."]}